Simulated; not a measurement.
{"formula": "Ba3MoO6", "space_group": "R-3", "property": "effective masses", "method": {"name": "r²SCAN without spin–orbit coupling or phonons, as the bare bands' conductivity masses, averaged over each edge's carriers at 300 K", "program": "The DFT code and BoltzTraP2 26.3.1", "known_error": "We have no test on bands as narrow as its holes', whose masses depend strongly on the functional, and whose real carriers often hop as small polarons, while in our tests the electrons' masses of 12 semiconductors were 8% off HSE06's."}, "notes": ["A carrier's mass is the harmonic mean over directions.", "The distance to the next band is the least at one k-point, among the states within 0.1 eV of the edge.", "Coordinates of k are in the reciprocal axes of the conventional cell.", "The remaining notes are on the crystal's structure and ground state.", "The gap in r²SCAN is typically 20 to 30% too narrow, by our tests."], "values": {"electron_mass_mₑ": 1.5, "electron_masses_by_direction_mₑ": {"in the ab plane": 1.4, "along c": 1.8}, "electron_density_of_states_mass_mₑ": 3.1, "effective_density_of_conduction_states_at_300_K_per_cm3": 1.3e+20, "conduction_bottom_at": "zone-boundary point k = (0.5, 0.5, 0)", "distance_to_the_next_conduction_band_eV": 0.11, "hole_mass_mₑ": 8.4, "hole_masses_by_direction_mₑ": {"in the ab plane": 7.6, "along c": 11}, "hole_density_of_states_mass_mₑ": 15, "effective_density_of_valence_states_at_300_K_per_cm3": 1.5e+21, "valence_top_at": "near k = (0.08, 0.17, 1.07)", "distance_to_the_next_valence_band_eV": 0.0}, "structure": {"cell": {"a": 10.305, "c": 11.999}, "sites": [["Ba", "18f", 0.0401, 0.2692, 0.2064], ["Mo", "3a", 0, 0, 0], ["Mo", "3b", 0, 0, 0.5], ["O", "18f", 0.0249, 0.1635, 0.9059], ["O", "18f", 0.0225, 0.1674, 0.4104]], "relaxed_in": "r²SCAN", "starting_structure": "a calculated one from the Alexandria database"}, "ground_state": {"method": "r²SCAN", "program": "dft", "energy_above_hull_meV_per_atom": 60, "magnetic_order": "none"}, "notes_on_the_results": {"notes": ["The remaining notes are on the crystal's structure and ground state.", "Another structure of this formula, one from Alexandria in space group P2_1/c, lies 37 meV per atom below the crystal."]}, "run_times": {"this_property": ["r²SCAN single point with band energies, 5 runs (20 atoms, 32 k-points): from 8 s (bands at 32 k-points) to 33 s (bands at 222 k-points) on 16 vCPUs (AMD EPYC), summing to 2.0 min.", "r²SCAN single point with band energies (20 atoms, 32 k-points, bands at 1 k-point): 13 s on 4 vCPUs (AMD EPYC).", "BoltzTraP2, band interpolation and Boltzmann transport (20 atoms, 13 bands, 489 irreducible k-points): 6 s on 4 vCPUs (Intel Xeon).", "Together these used 34 vCPU-minutes."]}}